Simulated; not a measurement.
{"formula": "C10H22O2Sn", "space_group": "P-1", "property": "relaxed structure and formation energy", "method": {"name": "r²SCAN+rVV10", "program": "dft", "known_error": "On molecular and organic crystals with hydrogen in our tests, none with a Hubbard U, it put 14 formation energies 0.1 eV per atom below their measured enthalpies, and made volumes 5% too small, on average. Its competing phases and elements may have used any of our builds. Put on one zero, their energies agreed within 0.13 meV per atom in nine of ten, but about one magnetic run in fifty ended in another state."}, "notes": ["The values with spin–orbit coupling rest on a further run, with no atom moved. All the others leave it out.", "The hull is built from a list of measured and predicted phases of these elements, in the same method. Most of those were relaxed by a learned potential and then loosely by DFT, which in a few left the potential's cell as it was.", "The formation energy leaves out zero-point energy, which matters with so much hydrogen.", "An organic compound can lie far above the hull and still keep, since its bonds change only over high barriers.", "The groups are judged by their atoms' distances, and leave out bonds to metals.", "A label such as H1 counts that element's sites, in the structure's order.", "Our list of phases has no other structure of this formula, so none was compared.", "The gap in r²SCAN+rVV10 is typically 20 to 30% too narrow, by our tests."], "values": {"formation_energy_eV_per_atom": -0.284, "energy_above_hull_meV_per_atom": 85, "cohesive_energy_eV_per_atom": 4.22, "band_gap_eV": 3.73, "gap_is_direct": true, "least_direct_gap_eV": 3.73, "density_g_per_cm3": 1.65, "volume_Å3_per_atom": 8.44, "magnetic_order": "none", "formation_energy_with_spin_orbit_eV_per_atom": -0.284, "band_gap_with_spin_orbit_eV": 3.71, "least_direct_gap_with_spin_orbit_eV": 3.71, "covalent_groups_of_non_metals_per_formula_unit": {"C5H11O": 2}, "dimensions_of_bonding": 1, "is_polar": false, "nearest_neighbours_Å": {"H–C": 1.09, "C–O": 1.42, "C–C": 1.52, "Sn–O": 2.13}, "neighbours": {"Sn": "4 O at 2.13 to 2.38 Å [SnO₄, all to one side, with angles of 74 to 161°]", "H1, H2, H3, H4, H5, H6, H7, H8, H9, H10, H11, H12, H13, H14, H15, H16, H17, H18, H19, H20, H21 and H22": "1 C at 1.09 to 1.10 Å", "C1 and C10": "4 C at 1.52 to 1.54 Å", "C2, C4, C5, C6, C7 and C9": "3 H at 1.09 Å and 1 C at 1.52 to 1.53 Å", "C3 and C8": "2 H at 1.10 Å (107° apart), 1 O at 1.42 Å and 1 C at 1.53 to 1.54 Å (O–C–C 115°)", "O1 and O2": "1 C at 1.42 Å and 2 Sn at 2.13 to 2.38 Å"}, "shortest_distances_of_other_pairs_Å": {"Sn–Sn": 3.57}, "lowest_mixture_of_other_formulas": [{"formula": "CH4", "space_group": "I-43m", "share_of_atoms": 0.786, "formation_energy_eV_per_atom": -0.258, "structure_is_from": "the Materials Project"}, {"formula": "C", "share_of_atoms": 0.129}, {"formula": "SnO2", "space_group": "P4_2/mnm", "share_of_atoms": 0.086, "formation_energy_eV_per_atom": -1.953, "structure_is_from": "the Materials Project"}], "energy_above_that_mixture_meV_per_atom": 85}, "structure": {"cell": {"a": 6.07, "b": 9.339, "c": 10.991, "alpha": 73.75, "beta": 81.71, "gamma": 84.14}, "sites": [["Sn", "2i", 0.2408, 0.105, 0.4725], ["H", "2i", 0.0025, 0.1338, 0.0061], ["H", "2i", -0.0006, 0.9961, 0.8424], ["H", "2i", 0.1457, 0.5966, 1.0056], ["H", "2i", 0.1554, 0.7147, 0.6562], ["H", "2i", 0.1904, 0.5341, 0.8659], ["H", "2i", 0.2025, 0.6037, 0.3109], ["H", "2i", 0.1916, 0.8148, 0.3971], ["H", "2i", 0.194, 0.3581, 0.196], ["H", "2i", 0.1894, 0.1785, 0.72], ["H", "2i", 0.243, 0.3074, 0.0505], ["H", "2i", 0.189, 0.3263, 0.7908], ["H", "2i", 0.2539, 0.9134, 0.8986], ["H", "2i", 0.251, 0.8483, 0.1532], ["H", "2i", 0.2217, 0.3636, 0.6223], ["H", "2i", 0.2809, 0.1711, 0.195], ["H", "2i", 0.3446, 0.8262, 0.6911], ["H", "2i", 0.3804, 0.6511, 0.8923], ["H", "2i", 0.429, 0.5085, 0.392], ["H", "2i", 0.4003, 0.7132, 0.4901], ["H", "2i", 0.4477, 0.5464, 0.2243], ["H", "2i", 0.4637, 0.9627, 0.1564], ["H", "2i", 0.5239, 0.8159, 0.0817], ["C", "2i", 0.0666, 0.7672, 0.8356], ["C", "2i", 0.0808, 0.8933, 0.8961], ["C", "2i", 0.1667, 0.8102, 0.695], ["C", "2i", 0.1767, 0.2696, 0.1513], ["C", "2i", 0.204, 0.6291, 0.9036], ["C", "2i", 0.2649, 0.2831, 0.7104], ["C", "2i", 0.3846, 0.5913, 0.3053], ["C", "2i", 0.3724, 0.8007, 0.4019], ["C", "2i", 0.4274, 0.8486, 0.1628], ["C", "2i", 0.4824, 0.7414, 0.2889], ["O", "2i", 0.0624, 0.941, 0.6181], ["O", "2i", 0.4508, 0.937, 0.4072]], "relaxed_in": "r²SCAN+rVV10", "before_relaxation": {"source": "a measured one from the Crystallography Open Database", "space_group": "P-1", "cell": {"a": 6.176, "b": 9.535, "c": 11.118, "alpha": 74.89, "beta": 81.36, "gamma": 85.96}, "sites": [["Sn", "2i", 0.2465, 0.0987, 0.4721], ["H", "2i", 0.0015, 0.1085, 0.039], ["H", "2i", 0.0777, 0.9836, 0.8356], ["H", "2i", 0.129, 0.6223, 0.9872], ["H", "2i", 0.1685, 0.7468, 0.6582], ["H", "2i", 0.1926, 0.5656, 0.8644], ["H", "2i", 0.2004, 0.6187, 0.3014], ["H", "2i", 0.2036, 0.809, 0.4075], ["H", "2i", 0.213, 0.3306, 0.1888], ["H", "2i", 0.2188, 0.1954, 0.7133], ["H", "2i", 0.2287, 0.2911, 0.0566], ["H", "2i", 0.2327, 0.3196, 0.784], ["H", "2i", 0.2338, 0.8896, 0.9116], ["H", "2i", 0.2561, 0.8568, 0.1758], ["H", "2i", 0.2594, 0.3575, 0.6348], ["H", "2i", 0.2638, 0.1666, 0.1804], ["H", "2i", 0.3007, 0.8502, 0.6998], ["H", "2i", 0.3406, 0.6802, 0.8913], ["H", "2i", 0.3788, 0.5322, 0.3851], ["H", "2i", 0.3912, 0.7226, 0.4845], ["H", "2i", 0.4225, 0.5578, 0.2365], ["H", "2i", 0.4636, 0.9452, 0.1704], ["H", "2i", 0.4815, 0.8188, 0.1002], ["C", "2i", 0.0605, 0.7705, 0.8285], ["C", "2i", 0.096, 0.8956, 0.8902], ["C", "2i", 0.156, 0.8243, 0.6972], ["C", "2i", 0.183, 0.2569, 0.1472], ["C", "2i", 0.1918, 0.6492, 0.8988], ["C", "2i", 0.289, 0.2849, 0.71], ["C", "2i", 0.357, 0.6, 0.3052], ["C", "2i", 0.3645, 0.7975, 0.4075], ["C", "2i", 0.4125, 0.851, 0.1741], ["C", "2i", 0.4645, 0.7429, 0.2936], ["O", "2i", 0.058, 0.9474, 0.6174], ["O", "2i", 0.445, 0.9326, 0.4136]]}}, "measured": ["Measured at an unlisted temperature: a = 6.176 Å, b = 9.535 Å, c = 11.118 Å, α = 74.89°, β = 81.36° and γ = 85.96° (Acta Crystallographica B, 2005; COD 2100019). The relaxed volume is 5.4% smaller. In the measured cell, the relaxed fractional coordinates put every atom but H within 0.20 Å of its measured place, and every H within 0.49 Å. A measured place of H is often rough, above all where it was found with X-rays, which hardly see H and put it too near the atom that it is bonded to."], "notes_on_the_results": {"notes": ["DFT reaches this structure both by itself and after a learned potential has taken the relaxation's first steps. No distortion of lower symmetry was looked for, except any that an order of spins or orbitals brings, so the crystal may be unstable against one.", "Its volume ends 5% smaller than in the measured structure from which it began. The calculation leaves out thermal and zero-point expansion.", "Through its 4 O, Sn shares edges with 2 Sn. That count leaves out C.", "The strongest bonds, judged by their lengths, form chains, and the shortest contact between those is H–H at 2.31 Å. Between atoms other than H it is C–C at 3.41 Å.", "The formation energy is relative to grey Sn, H₂ molecules, graphite and O₂ molecules.", "No moments survive from a start with parallel spins.", "The band gap is direct, at the zone-boundary point k = (0, 0.5, 0.5). The conduction bands are as low at a point near k = (−0.04, 0.23, 0.45), to within 0.01 eV. Here k is in the reciprocal axes of the conventional cell."]}, "run_times": {"relaxation_and_ground_state": ["The learned potential PET-MAD, first guess at the structure, which DFT may not use (70 atoms): 28 s on 4 vCPUs (Intel Xeon).", "r²SCAN+rVV10 single point, 3 runs (70 atoms): from 9 s (12 k-points) to 16 s (16 k-points, spin-polarised) on 16 vCPUs (AMD EPYC), summing to 38 s.", "r²SCAN+rVV10 relaxation, 4 runs (70 atoms): from 13 s (12 k-points, 6 steps) to 32 s (72 k-points, 2 steps) on 16 vCPUs (AMD EPYC), summing to 91 s.", "r²SCAN+rVV10 single point with band energies, 3 runs (70 atoms, 24 k-points): from 13 s (bands at 15 k-points) to 31 s (bands at 109 k-points) on 16 vCPUs (AMD EPYC), summing to 61 s.", "r²SCAN+rVV10+SOC single point with band energies (70 atoms, 12 k-points, bands at 14 k-points): 21 s on 16 vCPUs (AMD EPYC).", "Together these used 58 vCPU-minutes."]}}